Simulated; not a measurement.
{"formula": "Pd3AuBi", "space_group": "P2_1/m", "property": "orbital make-up of the electronic states", "method": {"name": "r²SCAN, with Löwdin's projections of the states", "program": "our DFT code", "known_error": "In our tests on 61 crystals, our DFT code and VASP agreed within 0.05 eV on a centre and 1 point on a share nine times in ten, but another choice of orbitals often changes a share by 10 to 60% of itself, and typically moves a centre by 0.1 eV, or by 0.3 for an early metal's d and 0.7 for a metal's p."}, "notes": ["Our DFT code projects the states on free atoms' orbitals, made orthogonal by Löwdin's method, and our own script averages over energy, so counts and shares are approximate.", "A shell's centre is the mean energy of the middle 80% of its filled states, over all its element's atoms, and its marks are the means around their 10% and 90% points. Its count includes its share of the bonds, so a formally empty shell has one too.", "Energies are from the Fermi level, and states are counted down to −12 eV, or −17 for Bi 6s and Bi 6p. A shell may have gaps between its marks, so its centre is a mean and needn't be a level. Weight in a distant band can pull a mark far out, and the centre too.", "Densities of states are of both spins, and are converged to about 5%, except beside narrow peaks and in dips. Those at the Fermi level are averaged over about 0.1 eV, so beside a steep edge they take in its tail.", "The rest of the states lies in shells that aren't named, such as most elements' outer s, or in no orbital, as between the atoms. Most metals' empty p shells aren't projected on, so their neighbours' counts and shares take in part of that weight.", "These states are calculated without spin–orbit coupling, which would split Au 5d and Bi 6p."], "values": {"filled_shells": {"Pd 4d": {"electrons_per_atom": 9.4, "centre_eV": -2.48, "lower_mark_eV": -4.6, "upper_mark_eV": -0.9}, "Au 5d": {"electrons_per_atom": 9.7, "centre_eV": -4.29, "lower_mark_eV": -5.7, "upper_mark_eV": -1.9}, "Bi 6s": {"electrons_per_atom": 1.8, "centre_eV": -11.14, "lower_mark_eV": -12.3, "upper_mark_eV": -2.4}, "Bi 6p": {"electrons_per_atom": 3.1, "centre_eV": -4.19, "lower_mark_eV": -6.2, "upper_mark_eV": -0.8}}, "states_at_the_fermi_level_per_eV_per_atom": 0.43, "mean_states_per_eV_per_atom_in_ranges_from_the_fermi_level": {"−1.5 to 0 eV": 1.13, "−0.3 to 0 eV": 0.45, "0 to 0.3 eV": 0.39, "0 to 1.5 eV": 0.34}, "shares_at_the_fermi_level_percent": {"Pd 4d": 48, "Bi 6p": 22, "Au 5d": 5, "Bi 6s": 4, "the rest": 21}, "states_at_the_fermi_level_per_eV_per_atom_of_its_element": {"Pd 4d": 0.35, "Au 5d": 0.11, "Bi 6s": 0.092, "Bi 6p": 0.47}}, "structure": {"cell": {"a": 5.166, "b": 4.661, "c": 7.63, "beta": 108.67}, "sites": [["Pd", "2e", 0.038, 0.25, 0.3971], ["Pd", "2e", 0.4302, 0.25, 0.2024], ["Pd", "2e", 0.8366, 0.25, 0.9954], ["Au", "2e", 0.6357, 0.25, 0.5881], ["Bi", "2e", 0.2313, 0.25, 0.804]], "relaxed_in": "r²SCAN", "starting_structure": "a calculated one from the Alexandria database"}, "ground_state": {"method": "r²SCAN", "program": "our DFT code", "energy_above_hull_meV_per_atom": 23, "magnetic_order": "none"}, "notes_on_the_results": {"notes": ["Within 1.5 eV of the Fermi level the density of states, per eV and atom and averaged over about 0.1 eV, is highest (2.15) at the lower end of that range. Within 1.5 eV of the Fermi level it is lowest (0.27) at +1.45 eV.", "The remaining notes are on the crystal's structure and ground state.", "The crystal's relaxation began in space group P-1 with 10 atoms in the primitive cell, and ended within 0.03 Å of the higher symmetry of space group P2_1/m."]}, "run_times": {"this_property": ["Our DFT code, r²SCAN single point with density of states (10 atoms, 280 k-points, 1,764-point k-mesh for the density of states): 46 s on 16 vCPUs (AMD EPYC)."]}}